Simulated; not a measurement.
{"formula": "SrPd2F8", "space_group": "C2/m", "property": "a calculation that gave no result", "of": {"calculation": "magnetocrystalline anisotropy", "settings": {"functional": "r2SCAN", "self-consistent": false}}, "method": {"name": "magnetocrystalline anisotropy, for the crystal as relaxed in r²SCAN", "program": "dft"}, "notes": ["The remaining notes are on the crystal's structure and ground state.", "r²SCAN can choose the wrong magnetic order, or give one to a crystal that really has none."], "caution": "The crystal's structure or ground state is in some doubt; see the notes after the results.", "structure": {"cell": {"a": 9.781, "b": 7.66, "c": 4.47, "beta": 97.59}, "sites": [["Sr", "2a", 0, 0, 0], ["Pd", "4i", 0.3818, 0, 0.7285], ["F", "4i", 0.1836, 0, 0.696], ["F", "4i", 0.4097, 0, 0.2351], ["F", "8j", 0.1159, 0.2487, 0.2634]], "relaxed_in": "r²SCAN", "starting_structure": "a calculated one from the Alexandria database"}, "ground_state": {"method": "r²SCAN", "program": "dft", "energy_above_hull_meV_per_atom": 89, "magnetic_order": "antiferromagnetic"}, "notes_on_the_results": {"notes": ["The anisotropy is not settled, since second variation couldn't be solved, and self-consistent runs alone aren't made for an order of so low a symmetry. The finest k-mesh has 36 points, with a smearing of 0.05 eV.", "The remaining notes are on the crystal's structure and ground state.", "Without a U, the gap in r²SCAN of a compound with moments on an open d shell can be several times too narrow."]}, "run_times": {"this_calculation": ["r²SCAN single point with force-theorem magnetic anisotropy, stopped by an error (22 atoms, 36 k-points, spin-polarised): 49 s on 16 vCPUs (AMD EPYC).", "r²SCAN single point (22 atoms, 36 k-points, spin-polarised): 19 s on 16 vCPUs (AMD EPYC).", "pymatgen, Ewald sums of magnetic dipoles: 1 s on 4 vCPUs (AMD EPYC).", "Together these used 18 vCPU-minutes."]}}